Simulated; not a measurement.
{"formula": "LiBa4Ga5Se12", "space_group": "P-42_1c", "property": "the gap and the moments in a hybrid functional", "method": {"name": "a hybrid functional, starting from the crystal as relaxed in r²SCAN+rVV10", "program": "dft", "settings": {"hybrid": "r2SCANh"}, "run_in": "r²SCANh", "as_run": ["The DFT code calculated the crystal as relaxed in r²SCAN+rVV10, with no atom moved, in r²SCANh, which has 10% exact exchange at every range, with the rest of exchange and correlation from r²SCAN."], "in_general": "Bands and any moments are made self-consistent in the hybrid from the ground state's magnetic order, with atoms held and without spin–orbit coupling. The less a crystal screens, the more exact exchange it needs. In our tests against 125 nonmagnetic solids' measured gaps, HSE06 was mostly nearer where PBE0 gave under 5 eV, which averaged 0.5 too wide. PBE0 was nearer above. Beyond 6.5 eV both fell short. The DFT code gives the levels and the moments, and our own scripts find the band edges among them."}, "notes": ["The DFT code calculated the crystal as relaxed in r²SCAN+rVV10, with no atom moved, in r²SCANh, which has 10% exact exchange at every range, with the rest of exchange and correlation from r²SCAN."], "structure": {"cell": {"a": 13.612, "c": 6.525}, "sites": [["Li", "2a", 0, 0, 0], ["Ba", "8e", 0.0209, 0.3062, 0.0498], ["Ga", "2b", 0, 0, 0.5], ["Ga", "8e", 0.1431, 0.7557, 0.5527], ["Se", "8e", 0.0136, 0.6418, 0.5485], ["Se", "8e", 0.095, 0.9032, 0.7355], ["Se", "8e", 0.197, 0.7938, 0.2099]], "relaxed_in": "r²SCAN+rVV10", "starting_structure": "a measured one from the Crystallography Open Database"}, "values": {"band_gap_by_r²SCANh_in_eV": 3.04}, "notes_on_the_results": {"notes": ["Band gap (r²SCANh): 3.04 eV, direct, at Γ. r²SCAN+rVV10's own gap is 2.43 eV, and direct."]}, "run_times": {"this_calculation": ["r²SCANh single point with band energies (44 atoms, 4 k-points, bands at 6 k-points): 2.8 min on 32 vCPUs (AMD EPYC)."]}}